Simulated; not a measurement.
{"formula": "RbK2RuO4", "space_group": "I-4", "property": "effective masses", "method": {"name": "r²SCAN without spin–orbit coupling or phonons, as the bare bands' conductivity masses, averaged over each edge's carriers at 300 K", "program": "The DFT code and BoltzTraP2 26.3.1"}, "notes": ["A carrier's mass is the harmonic mean over directions.", "The distance to the next band is the least at one k-point, among the states within 0.1 eV of the edge.", "The masses are averaged over magnetic domains.", "The moments are held in their order, which a real crystal may have lost at 300 K. Another order, even of nearly the same energy, can halve or double a heavy mass.", "Values are capped at 50 mₑ. A heavier mass is only rough, and the interpolation's noise can make it far too light.", "The remaining notes are on the crystal's structure and ground state.", "r²SCAN can choose the wrong magnetic order, or give one to a crystal that really has none."], "caution": "Some of these results are doubtful; see the notes after them.", "values": {"electron_mass_mₑ": 6.3, "electron_masses_by_direction_mₑ": {"in the ab plane": 4.3, "along c": "over 50"}, "electron_density_of_states_mass_mₑ": 16, "effective_density_of_conduction_states_at_300_K_per_cm3": 1.5e+21, "distance_to_the_next_conduction_band_of_its_spin_eV": 0.0, "hole_mass_mₑ": 18, "hole_masses_by_direction_mₑ": {"in the ab plane": 23, "along c": 12}, "hole_density_of_states_mass_mₑ": 12, "effective_density_of_valence_states_at_300_K_per_cm3": 1e+21, "distance_to_the_next_valence_band_of_its_spin_eV": 0.23}, "structure": {"cell": {"a": 6.184, "c": 8.49}, "sites": [["Rb", "2a", 0, 0, 0], ["K", "2b", 0, 0, 0.5], ["K", "2c", 0, 0.5, 0.25], ["Ru", "2d", 0, 0.5, 0.75], ["O", "8g", 0.1825, 0.2965, 0.6695]], "relaxed_in": "r²SCAN", "starting_structure": "a calculated one from the Alexandria database"}, "ground_state": {"method": "r²SCAN", "program": "dft", "energy_above_hull_meV_per_atom": 79, "magnetic_order": "antiferromagnetic"}, "notes_on_the_results": {"notes": ["Electrons: 4.26 mₑ in the ab plane and 250 along c, with a harmonic mean of 6.33. Their density-of-states mass, with all bands and valleys, is 15.5 mₑ. Two bands of one spin meet at the edge, to within 5 meV.", "The gap of these bands, 0.87 eV, is well under HSE06's, 2.31, so their edges may be other states than the real ones, or have other shapes.", "The magnetic cell is twice as large as the crystal's primitive cell. That folds the bands, so the next band can be the same one, brought from another wavevector.", "The remaining notes are on the crystal's structure and ground state.", "Without a U, the gap in r²SCAN of a compound with moments on an open d shell can be several times too narrow.", "The ground state leaves out spin–orbit coupling, which is strong on Ru, and can change or remove the moments, and with them the order and any gap."], "on_the_method": {"known_error": "We have no test on magnets or on bands as narrow as its electrons' and holes', whose masses depend strongly on the functional, and whose real carriers often hop as small polarons."}}, "run_times": {"this_property": ["r²SCAN single point with band energies, 6 runs (16 atoms, 108 k-points, spin-polarised): from 12 s (bands at 1 k-point) to 2.8 min (bands at 320 k-points) on 16 vCPUs (Intel Xeon), summing to 6.6 min.", "BoltzTraP2, band interpolation and Boltzmann transport (16 atoms, 16 bands, 514 irreducible k-points): 5 s on 4 vCPUs (AMD EPYC).", "Together these used 1.8 vCPU-hours."]}}